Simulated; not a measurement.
{"property": "core-level binding energies and their shifts (XPS)", "surface": "bare Rh(111)", "species": "What this step leaves on the surface.", "step": "Ligand's decomposition on a metal, on bare Rh(111): first OH is adsorbed alone; and in this step it breaks at its O–H bond", "equation": "OH* → O* + H*", "notation": "A star marks what is bound to the surface.", "molecules": ["H₂O, water"], "structure_from": "r²SCAN+rVV10 in our DFT code relaxed it, after a search with a learned potential. In that functional the step's energy is -0.20 eV, where a negative one is downhill. That doesn't show that the step occurs, and the product may have lower forms.", "series": ["Core levels after a step on several surfaces: first OH is adsorbed alone; and in this step it breaks at its O–H bond, changing the surface"], "slab": "The slab was cut from the bulk crystal, with 4 atomic layers. The lowest 2 are held at the bulk's places. Here its cell has 64 Rh, O and H in all, on 0.99 nm², which makes 1.01 of the added species per nm².", "definition": "A binding energy is the energy that takes one electron out of that atom's core shell, with the other electrons relaxed and the nuclei held, as in the main line of an X-ray photoelectron spectrum (XPS). It counts from the Fermi level. For a shift from a gas, the clean face's work function is added. A shift is this line less the other, so that a positive one is a higher binding energy. Its initial-state part is the change in the depth of the shell's Kohn–Sham level without a hole, and its final-state part is the rest, which is negative where the hole is better screened. Satellites, multiplets and vibrations are left out.", "method": "Plane-wave PAW DFT in VASP 6.6.1, in r²SCAN, RPBE and PBEsol, all on that one structure, with a cutoff of 450 eV, real-space projectors, Gaussian smearing of 0.15 eV, a Γ-centred 3×3 mesh, and the Coulomb kernel cut off across the vacuum. The PAW files are Rh, O and H. Each energy is the difference of two self-consistent total energies, with and without the hole (ΔSCF). The hole is spherical and has no spin, and the rest of the core is frozen. The runs have no spin. The electron goes to the Fermi level. Our own classical correction, for a charge and its mirror image with the calculated dipole, takes out the repulsion of the hole's periodic images. Charges are Bader's, from critic2, and count the hole's own. They're only a rough guide to a shift, since a hole makes its atom's basin swell, and the border between two atoms of one element moves easily. So a species' gain of Bader electrons overstates what the hole draws from the slab, most of all where its atom is bonded to the surface. A bond here is a distance within about 0.4 Å of the sum of two covalent radii.", "scale": "The calculation gives only differences, so each functional is made to match one measured line of each element, which no shift depends on: O 1s at 539.9 eV in H2O gas (as given by Ozaki et al., 2016); Rh 3d5/2 at 307.2 eV from the Fermi level in rhodium (as given by the X-Ray Data Booklet).", "known_errors": "Our lab check was on faces of metals, clean and with atoms or small molecules. r²SCAN missed 19 measured shifts of the substrate's own top atoms by 0.07 eV on average, or 20% of their mean size (RPBE by 0.06 eV and PBEsol by 0.06 eV), and by 0.1 at most, and had the right sign in 15 of the 15 of 0.2 eV or more. It missed 34 binding energies by 0.20 eV on average, or 0.05% (RPBE by 0.26 eV and PBEsol by 0.27 eV), and by 0.7 at most. In a change of those from one species or surface to another it missed by 0.29 eV, or 23% of the changes' mean size. That met our own marks. On the molecules by which we chose the PAW files, r²SCAN's shifts differed on average from those of all-electron PySCF, whose whole core relaxes, by 0.03 eV for O (2%; 8 molecules; 0.05 eV in the final-state part alone). No all-electron calculation has tested the frozen core of Rh. In tests on Al, Cu or Ru, a line moved by 0.02 eV on average and 0.07 at most with the holes twice as far apart, at the same coverage (6 holes, in PBEsol); by 0.01 eV on average and 0.02 at most with a finer k-mesh (6 holes, in PBEsol); by 0.04 eV on average and 0.14 at most with a cutoff of 600 eV and exact projectors (6 holes, in r²SCAN). At the top of a tall species the holes' distance moved one by 0.11 eV. No thicker slab of a metal was tested. No shift of a surface species from a free molecule was checked against measurements, and such a one also has the error of the face's vacuum level. The lines are for this coverage, and include the field of the species in the other cells. In three PBEsol tests outside metals, a quarter of the coverage moved a line by 0.14 to 0.37 eV, or 14 to 27% of the species' change to the vacuum level. A line also depends on its structure: bonds 0.02 Å shorter moved one molecule's Hf 4f by 0.22 eV.", "substrate": {"about": "Its own lines are of a hole in a supercell of 64 atoms of the bulk crystal, at the slab's calculated lattice. The scales' crystals have lattices of their own, so even a pure metal's line can differ a little from the one that sets its scale.", "binding_energy_eV": {"Rh 3d5/2": {"r²SCAN": 307.22, "RPBE": 307.22, "PBEsol": 307.22}}, "clean_face's_work_function_eV": {"r²SCAN": 5.14, "RPBE": 4.97, "PBEsol": 5.29}, "work_function_with_the_species_in_r²SCAN_eV": 5.31}, "lines": [{"line": "O 1s", "atom": "O1", "which_is": "O, bonded to 3 Rh of the surface", "atoms_like_it_with_itself": 1, "bond_lengths_ang": {"surface Rh": [1.98, 1.98, 1.98]}, "height_over_the_clean_face's_outermost_heavy_atom_ang": 1.3, "binding_energy_eV": {"r²SCAN": 529.76, "RPBE": 529.91, "PBEsol": 530.14}, "shifts": [{"from": "free H2O's O bonded to 2 H", "eV": {"r²SCAN": -5.01, "RPBE": -5.02, "PBEsol": -4.47}, "initial-state_part_in_r²SCAN_eV": 1.79, "final-state_part_in_r²SCAN_eV": -6.8}], "in_r²SCAN": {"bader_charge_without_and_with_the_hole_e": [-0.75, -0.61], "species'_gain_of_bader_electrons_with_the_hole": 0.87, "correction_for_the_hole's_images_already_included_eV": 0.0}}, {"line": "Rh 3d5/2", "atom": "Rh2", "which_is": "surface Rh bonded to 9 Rh, and to O of the species", "atoms_like_it_with_itself": 3, "bond_lengths_ang": {"Rh": "2.65 to 2.73", "species O": [1.98]}, "height_over_the_clean_face's_outermost_heavy_atom_ang": 0.1, "binding_energy_eV": {"r²SCAN": 307.12, "RPBE": 307.1, "PBEsol": 307.1}, "shifts": [{"from": "the substrate's own line", "eV": {"r²SCAN": -0.1, "RPBE": -0.12, "PBEsol": -0.12}, "initial-state_part_in_r²SCAN_eV": -0.17, "final-state_part_in_r²SCAN_eV": 0.07}], "in_r²SCAN": {"bader_charge_without_and_with_the_hole_e": [0.19, 0.06], "correction_for_the_hole's_images_already_included_eV": 0.0}}, {"line": "Rh 3d5/2", "atom": "Rh3", "which_is": "surface Rh bonded to H and 9 Rh", "atoms_like_it_with_itself": 3, "bond_lengths_ang": {"H": [1.85], "Rh": "2.61 to 2.74"}, "height_over_the_clean_face's_outermost_heavy_atom_ang": 0.0, "binding_energy_eV": {"r²SCAN": 306.82, "RPBE": 306.81, "PBEsol": 306.81}, "shifts": [{"from": "the substrate's own line", "eV": {"r²SCAN": -0.4, "RPBE": -0.41, "PBEsol": -0.41}, "initial-state_part_in_r²SCAN_eV": -0.44, "final-state_part_in_r²SCAN_eV": 0.04}], "in_r²SCAN": {"bader_charge_without_and_with_the_hole_e": [0.01, -0.12], "range_of_the_like_atoms'_initial-state_shifts_from_this_one_eV": [-0.1, 0.0], "correction_for_the_hole's_images_already_included_eV": 0.0}}], "agreement_of_the_functionals": {"shifts_whose_sign_they_agree_on": 2, "shifts_whose_sign_they_disagree_on": 0, "other_shifts_within_0.1_eV_of_zero_in_one_or_more": 1, "their_mean_span": "0.19 eV, or 11% of the shifts' mean size"}, "clean_face's_top_atoms'_binding_energies_in_r²SCAN_eV": ["Rh bonded to 9 Rh, 0.0 Å deep: 306.79", "Rh bonded to 12 Rh, 2.2 Å deep: 307.41"], "structure": {"about": "In Å, with z along the outward normal. The atoms with lines are numbered, and the rest of the species and the slab's nearest atoms follow.", "cell_ang": [[10.714, 0.0, 0.0], [-5.357, 9.279, 0.0], [0.0, 0.0, 18.0]], "atoms": ["O1 0.00 0.00 0.00", "Rh2 -1.36 0.79 -1.21", "Rh3 -5.33 -1.53 -1.26", "H -6.68 -2.33 -0.29", "Rh 0.00 -1.57 -1.21", "Rh 1.36 0.79 -1.21", "Rh -2.72 -1.57 -1.29", "Rh -4.01 0.78 -1.29", "Rh -2.68 3.08 -1.29", "Rh -4.02 -0.77 -3.45", "Rh -2.67 1.54 -3.43", "Rh -6.70 -0.78 -3.44", "Rh -5.36 -3.09 -3.44", "Rh -8.02 -1.56 -1.26", "Rh -6.70 0.79 -1.29", "Rh -4.00 -3.88 -1.28", "Rh 0.00 3.14 -1.29", "Rh -1.34 -0.77 -3.45", "Rh 0.00 1.55 -3.45", "Rh -6.70 -3.90 -1.26"]}, "run_times": ["the ground state of a slab in VASP, in PBEsol and then RPBE and then r²SCAN (66 atoms): 1,487 s on 16 vCPUs (AMD EPYC).", "a core hole of a slab in VASP, in PBEsol and then RPBE and then r²SCAN, 3 runs (66 atoms): 1,527 to 2,313 s each on 16 vCPUs (AMD EPYC)."]}